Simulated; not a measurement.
{"material": "amorphous SiO₂/largely crystalline HfO₂ with an oxide layer of 50% Ag and 50% Sn", "family": "dipole layers between amorphous silica and largely crystalline hafnia", "design": {"dopant": "Ag", "codopant": "Sn", "share": 50}, "added_cations_1e14_per_cm2": {"Ag": 3.63, "Sn": 3.63}, "method": "Learned potentials made this structure. NEP89 quenched the two films, and PET-MAD relaxed them, and then, with every mass set to 25 u, melted the middle of the stack at 5000 K, held it at 3200 K for 4.5 ps, cooled it to 1400 K in 9 ps and then to 100 K, and relaxed it. r²SCAN at 500 eV (PAW, Γ point, dipole correction) then relaxed it for up to 12 steps, towards 0.12 eV/Å. Atoms tagged 0 stayed where the potentials put them, and those tagged 2 moved as one body. The undoped stacks' and crystalline oxides' values were calculated beforehand in the DFT code, with the same PAW files. A threshold shift is the vacuum step of a blank, which is the same stack with a layer of HfO₂, less this stack's.", "check_against_measurements": "This method missed its check: for six elements, differences between mean shifts were 0.32 V off, where 0.25 was allowed and predicting no change gives 0.44. That supports a large change's direction, and not its size. The other quantities are unchecked. No measured shift was compared for Ag. No measured shift was compared for Sn.", "limits": "There is no silicon channel, gate metal or fixed charge, and the layer was put at the interface by hand. The potentials have no explicit long-range electrostatics. PET-MAD's energies favour large dipoles more than r²SCAN's do, so it probably exaggerates differences between layers. The slab's free faces can set its gap. The melt's height is fixed by an assumed volume for each oxide, which the added thickness mostly repeats.", "note": "This is one small glass. Its step scatters from glass to glass by 0.6 to 1.2 V, depending on the layer, so only the mean of many is a prediction. A state's shares are as the DFT code divides it among the atoms, and another division would give other shares.", "zero_of_the_shifts": "The blank only adds HfO₂ to HfO₂, which should shift nothing, yet its vacuum step lies 0.26 ± 0.05 V from that of the stack with no layer, for an unknown cause. So the zero of these shifts is unsure by about that much, and those from the blank were mostly more negative than the measured ones.", "threshold_shift_of_all_cells_V": {"mean": -0.548, "standard_error": 0.089, "cells": 108, "mean_from_the_stack_with_no_layer": -0.274}, "left_out_of_the_mean_because": "the gap was under 0.2 eV", "r2SCAN": {"vacuum_step_hafnia_less_silica_eV": -0.127, "slab_gap_eV": 0.143, "highest_filled_state_shares": {"Si": 0.0, "O": 0.86, "Hf": 0.03, "Ag": 0.08, "Sn": 0.03}, "lowest_empty_state_shares": {"Si": 0.02, "O": 0.54, "Hf": 0.01, "Ag": 0.38, "Sn": 0.06}, "threshold_shift_V": -1.739, "largest_force_left_eV_per_angstrom": 0.092, "dopants": {"Ag": {"effective_coordination_number": 3.47, "oxygen_bond_angstrom": 2.327, "share_of_its_oxygens_on_Si": 0.75, "share_of_its_oxygens_on_Hf": 0.33}, "Sn": {"effective_coordination_number": 4.09, "oxygen_bond_angstrom": 1.991, "share_of_its_oxygens_on_Si": 0.56, "share_of_its_oxygens_on_Hf": 0.44}}, "Si_O_Si_bridges": 42, "oxygens_on_one_Si": 12, "O_O_bonds": 0}, "structure_from_the_learned_potentials": {"cell_angstrom": [10.5, 10.5, 29.0], "elements": "Si O O O O Si O Si O O O O O O O O Si O O O O Si Si O Si Si Si Si O O O O O O O O O Si O O O Si Si O O O Si O Si Si Si Si O O Si O O O O O O O Si Si O O Si Si O Si O O O O O O O Hf O O O O O O Hf Hf Hf Hf Hf Hf Hf O O Hf Hf Hf Hf Hf Hf Hf Hf Hf Hf O O O O O Hf O O O Hf O O Hf O O O O O O O O O O O O O Hf O O Hf O O O O O Hf O O O O O O O Ag O O O O O Sn Sn Ag Ag O Sn O Ag O Sn", "tags": "000001100110010111111111100010001000000110111110011101001001010011111110221112121112121112222121111112212212211121221112221222122211222211122112111111111111111111", "positions_angstrom": [[9.438, 1.567, 7.348], [3.667, 6.087, 7.508], [10.252, 8.343, 5.728], [7.912, 2.169, 7.501], [0.241, 3.894, 8.629], [0.988, 8.19, 11.801], [5.16, 3.814, 10.308], [0.986, 3.529, 7.256], [6.335, 0.138, 7.263], [6.303, 5.611, 11.7], [6.68, 0.892, 14.222], [3.45, 8.221, 9.031], [4.907, 9.695, 5.371], [1.32, 2.04, 10.81], [9.073, 8.654, 8.227], [1.745, 4.119, 12.313], [2.041, 5.493, 11.544], [7.646, 10.133, 12.182], [1.407, 5.566, 10.049], [6.363, 0.156, 17.689], [5.187, 8.088, 11.458], [5.078, 5.403, 10.701], [9.334, 10.222, 12.485], [3.626, 5.693, 11.355], [10.404, 5.11, 9.641], [6.342, 1.71, 7.618], [2.511, 9.424, 8.441], [1.383, 8.343, 5.931], [2.475, 8.929, 11.833], [2.467, 2.821, 7.378], [5.47, 8.047, 7.311], [5.261, 2.635, 6.802], [7.735, 3.138, 10.871], [9.355, 0.16, 6.568], [1.267, 4.969, 6.582], [10.402, 2.577, 6.492], [9.43, 6.233, 8.968], [3.481, 10.419, 5.783], [10.253, 1.352, 8.742], [1.737, 10.333, 9.509], [5.33, 6.321, 9.369], [2.72, 5.62, 6.261], [6.234, 2.641, 10.579], [9.601, 4.865, 11.016], [6.101, 1.686, 9.235], [3.849, 7.799, 13.761], [1.008, 2.676, 12.292], [7.583, 8.795, 5.982], [6.082, 9.27, 6.447], [6.253, 0.42, 12.76], [4.034, 8.715, 12.452], [9.342, 7.743, 9.551], [2.229, 6.995, 5.497], [9.963, 0.214, 11.049], [9.071, 9.065, 6.639], [2.196, 9.582, 5.212], [9.893, 2.811, 12.423], [1.453, 8.596, 7.537], [3.56, 4.339, 5.595], [8.03, 7.961, 10.474], [3.37, 10.364, 7.423], [0.26, 8.092, 10.314], [4.518, 7.212, 8.32], [3.714, 2.834, 6.282], [1.027, 9.821, 15.32], [1.31, 6.701, 12.364], [0.63, 8.656, 16.31], [8.735, 3.86, 11.968], [4.078, 10.116, 15.526], [0.569, 0.846, 10.037], [5.867, 1.646, 11.784], [3.457, 1.497, 5.352], [0.282, 9.769, 21.761], [3.787, 1.995, 21.969], [9.463, 0.54, 13.821], [1.998, 5.981, 20.04], [3.801, 3.464, 18.207], [7.285, 0.523, 23.35], [5.474, 3.309, 20.161], [7.281, 9.769, 21.763], [2.02, 3.424, 20.136], [5.54, 5.789, 19.901], [8.718, 5.591, 15.883], [5.533, 6.93, 23.781], [7.227, 4.544, 19.603], [3.785, 0.521, 23.348], [9.296, 2.209, 18.318], [7.236, 9.682, 19.433], [8.792, 6.648, 17.55], [2.034, 8.36, 22.246], [9.034, 3.113, 22.265], [9.032, 4.487, 23.734], [2.035, 1.673, 23.785], [5.562, 7.052, 18.27], [5.534, 8.36, 22.245], [0.084, 9.883, 19.642], [2.065, 2.389, 18.152], [5.39, 2.041, 18.502], [2.08, 7.335, 18.512], [3.73, 4.766, 19.709], [3.99, 9.842, 19.634], [7.283, 5.78, 23.36], [3.783, 5.78, 23.359], [5.537, 8.449, 20.019], [9.033, 6.929, 23.78], [5.532, 9.734, 23.712], [5.329, 7.102, 16.185], [2.031, 4.487, 23.734], [5.535, 3.112, 22.266], [0.317, 6.394, 18.159], [5.343, 2.369, 16.519], [1.737, 1.986, 16.313], [0.283, 5.779, 23.358], [3.66, 6.127, 18.162], [3.782, 4.52, 21.78], [0.284, 0.523, 23.348], [5.663, 0.506, 19.965], [3.855, 8.606, 18.012], [0.713, 9.05, 17.914], [0.283, 4.521, 21.779], [5.533, 4.488, 23.734], [7.284, 4.522, 21.779], [2.05, 8.818, 20.071], [0.284, 1.998, 21.97], [9.036, 9.732, 23.713], [2.032, 6.929, 23.779], [6.952, 5.597, 17.85], [3.784, 7.243, 21.964], [0.283, 7.243, 21.962], [9.034, 8.359, 22.246], [8.875, 5.758, 19.498], [9.133, 3.338, 20.157], [2.036, 3.112, 22.265], [9.035, 1.672, 23.787], [7.283, 7.243, 21.962], [7.286, 1.998, 21.971], [3.483, 0.951, 18.628], [1.951, 7.609, 16.275], [0.242, 4.875, 19.672], [5.537, 1.672, 23.788], [2.035, 9.734, 23.714], [0.299, 3.63, 18.103], [9.039, 8.657, 20.154], [3.779, 9.768, 21.76], [9.687, 7.996, 16.129], [10.229, 8.81, 12.693], [8.868, 7.147, 14.158], [7.383, 8.13, 18.09], [9.421, 1.82, 16.331], [0.629, 1.19, 19.025], [7.353, 2.883, 18.376], [4.853, 10.102, 12.808], [0.434, 1.187, 15.074], [6.998, 7.387, 12.209], [6.754, 9.763, 9.811], [6.562, 5.787, 14.813], [1.504, 1.754, 13.485], [3.798, 8.215, 15.707], [8.096, 4.47, 13.297], [8.659, 3.519, 15.196], [8.807, 0.416, 19.125], [5.694, 0.61, 15.873]]}, "structure_after_r2SCAN": {"cell_angstrom": [10.5, 10.5, 29.0], "elements": "Si O O O O Si O Si O O O O O O O O Si O O O O Si Si O Si Si Si Si O O O O O O O O O Si O O O Si Si O O O Si O Si Si Si Si O O Si O O O O O O O Si Si O O Si Si O Si O O O O O O O Hf O O O O O O Hf Hf Hf Hf Hf Hf Hf O O Hf Hf Hf Hf Hf Hf Hf Hf Hf Hf O O O O O Hf O O O Hf O O Hf O O O O O O O O O O O O O Hf O O Hf O O O O O Hf O O O O O O O Ag O O O O O Sn Sn Ag Ag O Sn O Ag O Sn", "tags": "000001100110010111111111100010001000000110111110011101001001010011111110221112121112121112222121111112212212211121221112221222122211222211122112111111111111111111", "positions_angstrom": [[9.438, 1.567, 7.348], [3.667, 6.087, 7.508], [10.252, 8.343, 5.728], [7.912, 2.169, 7.501], [0.241, 3.894, 8.629], [1.016, 8.2, 11.783], [5.195, 3.828, 10.313], [0.986, 3.529, 7.256], [6.335, 0.138, 7.263], [6.347, 5.632, 11.679], [6.773, 0.842, 14.212], [3.45, 8.221, 9.031], [4.907, 9.695, 5.371], [1.344, 2.07, 10.779], [9.073, 8.654, 8.227], [1.777, 4.14, 12.296], [2.074, 5.51, 11.522], [7.695, 10.122, 12.174], [1.426, 5.576, 10.033], [6.499, 0.005, 17.63], [5.25, 8.136, 11.437], [5.112, 5.415, 10.693], [9.368, 10.243, 12.483], [3.659, 5.721, 11.34], [10.419, 5.121, 9.631], [6.342, 1.71, 7.618], [2.511, 9.424, 8.441], [1.383, 8.343, 5.931], [2.505, 8.941, 11.843], [2.467, 2.821, 7.378], [5.47, 8.047, 7.311], [5.261, 2.635, 6.802], [7.788, 3.145, 10.774], [9.355, 0.16, 6.568], [1.267, 4.969, 6.582], [10.402, 2.577, 6.492], [9.43, 6.233, 8.968], [3.481, 10.419, 5.783], [10.253, 1.352, 8.742], [1.755, 10.34, 9.514], [5.354, 6.336, 9.363], [2.72, 5.62, 6.261], [6.267, 2.646, 10.552], [9.63, 4.883, 11.028], [6.082, 1.689, 9.228], [3.962, 7.806, 13.739], [1.058, 2.692, 12.266], [7.583, 8.795, 5.982], [6.082, 9.27, 6.447], [6.311, 0.434, 12.746], [4.079, 8.749, 12.448], [9.344, 7.749, 9.548], [2.229, 6.995, 5.497], [10.024, 0.226, 11.069], [9.071, 9.065, 6.639], [2.196, 9.582, 5.212], [9.932, 2.818, 12.416], [1.453, 8.596, 7.537], [3.56, 4.339, 5.595], [8.046, 7.953, 10.49], [3.37, 10.364, 7.423], [0.27, 8.102, 10.308], [4.518, 7.212, 8.32], [3.714, 2.834, 6.282], [1.078, 9.745, 15.225], [1.334, 6.712, 12.347], [0.816, 8.582, 16.261], [8.762, 3.826, 11.906], [4.168, 10.096, 15.451], [0.593, 0.863, 10.025], [5.964, 1.692, 11.801], [3.457, 1.497, 5.352], [0.499, 9.705, 21.711], [4.003, 1.931, 21.919], [9.544, 0.557, 13.822], [2.218, 5.93, 19.985], [4.002, 3.389, 18.172], [7.502, 0.459, 23.3], [5.682, 3.258, 20.108], [7.498, 9.704, 21.713], [2.226, 3.37, 20.073], [5.78, 5.728, 19.81], [8.921, 5.561, 15.617], [5.75, 6.865, 23.731], [7.434, 4.466, 19.566], [4.001, 0.457, 23.299], [9.506, 2.162, 18.319], [7.46, 9.611, 19.4], [8.975, 6.556, 17.545], [2.25, 8.296, 22.196], [9.251, 3.049, 22.215], [9.249, 4.423, 23.685], [2.252, 1.609, 23.735], [5.776, 6.986, 18.207], [5.75, 8.295, 22.195], [0.299, 9.816, 19.607], [2.271, 2.311, 18.141], [5.589, 1.975, 18.485], [2.281, 7.262, 18.462], [3.947, 4.703, 19.663], [4.209, 9.769, 19.589], [7.5, 5.715, 23.31], [4.0, 5.716, 23.31], [5.748, 8.376, 19.917], [9.25, 6.864, 23.731], [5.749, 9.67, 23.662], [5.549, 7.115, 16.102], [2.248, 4.423, 23.684], [5.751, 3.047, 22.216], [0.514, 6.328, 18.109], [5.571, 2.313, 16.495], [1.894, 1.814, 16.312], [0.5, 5.715, 23.309], [3.879, 6.066, 18.103], [3.998, 4.455, 21.73], [0.501, 0.459, 23.299], [5.884, 0.44, 19.923], [4.041, 8.54, 17.917], [0.884, 8.99, 17.842], [0.499, 4.457, 21.729], [5.75, 4.424, 23.684], [7.501, 4.457, 21.729], [2.259, 8.758, 19.99], [0.5, 1.934, 21.92], [9.253, 9.668, 23.664], [2.249, 6.865, 23.729], [7.197, 5.504, 17.737], [4.0, 7.179, 21.914], [0.499, 7.178, 21.912], [9.25, 8.294, 22.196], [9.078, 5.693, 19.446], [9.353, 3.271, 20.089], [2.252, 3.048, 22.216], [9.251, 1.607, 23.737], [7.5, 7.178, 21.913], [7.502, 1.933, 21.921], [3.688, 0.875, 18.594], [2.119, 7.546, 16.195], [0.476, 4.812, 19.638], [5.753, 1.608, 23.738], [2.251, 9.67, 23.664], [0.52, 3.575, 18.058], [9.254, 8.605, 20.097], [3.996, 9.704, 21.711], [9.873, 7.866, 16.094], [10.232, 8.797, 12.688], [9.077, 7.297, 14.173], [7.641, 8.03, 18.045], [9.573, 2.011, 16.232], [0.822, 1.141, 19.025], [7.556, 2.8, 18.353], [4.884, 10.155, 12.748], [0.573, 1.149, 15.049], [7.052, 7.396, 12.207], [6.392, 9.599, 9.841], [6.674, 5.825, 14.708], [1.572, 1.775, 13.453], [3.967, 8.192, 15.704], [8.017, 4.346, 13.231], [8.774, 3.507, 14.998], [9.021, 0.313, 18.957], [5.797, 0.536, 15.864]]}, "run_times": ["melt and quench of 2 cells with the learned potential PET-MAD, 64 runs (162 atoms): 2,588 to 4,811 s each on 4 vCPUs (AMD EPYC, Intel Xeon).", "r²SCAN relaxation, 127 runs (162 atoms): 123 to 1,212 s each on 16 vCPUs (AMD EPYC, Intel Xeon).", "HSE06 single point, 3 runs (162 atoms): 427 to 565 s each on 16 vCPUs (AMD EPYC)."]}